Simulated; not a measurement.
{"formula": "GeO2", "crystal": "rutile GeO2", "space_group": "P4_2/mnm", "property": "how much a point defect lowers the lattice thermal conductivity", "of": {"defect": "N on O's site", "site": "4f (0.3057, 0.3057, 0)", "charge": -1, "unpaired_electrons": 0, "guest's_distance_from_that_site_in_r²SCAN_Å": 0.0, "masses_amu": {"N": 14.0, "O": 16.0}, "1e20_per_cm3_as_percent_of_the_atoms": 0.094}, "series": ["Defects on O's site in rutile GeO2, at a charge of −1, as scatterers of heat", "N on O's site in rutile GeO2, at each charge, as a scatterer of heat", "N on O's site in different crystals, at a charge of −1, as a scatterer of heat"], "method": {"programs": "VASP 6.6.1 for the forces, phono3py 4.13 for three-phonon scattering and the Boltzmann equation, FourPhonon 1.3 for four-phonon scattering, and our own scripts for the sum over the three lowest branches, isotope scattering (by Tamura's formula), relaxations, force constants and T-matrix", "steps": ["The defect's spin and starting structure were taken from a separate search of ours in VASP, among several structures. By that search's energies in r²SCAN, set against HSE06's band edges, this is its stable charge for Fermi levels from 2.39 to 3.76 eV above the valence-band top, in a gap of 3.76 eV.", "It was relaxed in r²SCAN in supercells of 72 and 192 sites, and from r²SCAN's structure in HSE06 and in PBEsol in 72, each at that method's own lattice constants, in a uniform background charge. Its distances and stretching constants are given for the large supercell in r²SCAN, and for the small one in the other two.", "In each of those, force constants were calculated for the guest and its first neighbours, and for any far-moved or spin-bearing atoms and their neighbours, by moves of ±0.02 Å, with symmetry used for equivalent atoms. In r²SCAN's small supercell that was done for the nearest 17 atoms, out to about the second neighbours, and every method takes the outer ones' part from there. HSE06 and PBEsol take the change from the small supercell to the large one from r²SCAN. Further out, to about 8 Å, the change in the force constants comes from the defect's strain and the pure crystal's third-order constants.", "Each phonon's rate of scattering is the T-matrix's, which holds to all orders for one defect in an endless crystal (after Mingo and others, 2010). It's averaged over the defect's orientations, multiplied by the concentration, and added to the phonon's other rates. A rate that is given for a frequency is a weighted mean over the phonons within about 12% of it, each scaled to it as the fourth power (or within about 20% and as the square, for the pure crystal's). So near a sharp resonance it can be far from the rate at that very frequency. Mass and bonds interfere, so their separate parts don't add up to the whole. A resonance here is a frequency at which one scattering channel's phase shift rises through an odd multiple of π/2, where that channel scatters as strongly as it can. It may be sharp or very broad, and is counted only if the shift goes on by at least 0.1π before it falls back. The shifts are found with the crystal's spectrum smoothed over about 0.2% of its highest frequency, so a resonance that needs a sharper feature of that spectrum, such as a flat band's edge, isn't counted. In 200 tests on coarser grids of frequencies and wavevectors, 96% gave the same result within 3%. In the others the lowest resonance moved by up to 60%, or was found on only one grid.", "The pure crystal was relaxed in each method, at 0 K and with no thermal expansion. HSE06's was relaxed in r²SCAN with the hybrid's change in the forces and stress added, as found in a supercell of 72 atoms.", "Its harmonic force constants come from moving each atom by ±0.02 Å, in r²SCAN in a supercell of 192 atoms. HSE06's and PBEsol's are those, plus the method's own difference from r²SCAN in 72 atoms. Each supercell has one k-point, away from Γ, and a cutoff of 420 eV. The host's Ge has its d shell in the PAW core. The dipoles' long-range part has VASP's Born charges in PBEsol, and the electronic permittivity in r²SCAN from our DFT code. It's multiplied by 1.07 in HSE06 and 0.89 in PBEsol, as fitted to their distant force constants.", "Its third- and fourth-order constants were fitted to the forces in small, randomly shaken supercells, in r²SCAN and in PBEsol. HSE06 has no fit of its own. It takes r²SCAN's, with the third order multiplied by 0.98, the ratio of the two methods' cubic forces in one shaken supercell.", "The conductivity is the lattice's alone, with three-phonon, four-phonon and natural isotope scattering, and is a mean over directions unless one is named. Relaxation times were summed over a mesh of 5,625 wavevectors, except in the three lowest branches, which our own script summed over 6,000 distinct ones that crowd towards Γ. There the three- and four-phonon rates are interpolated, with the three-phonon ones near Γ calculated on meshes two and four times as fine. For longer waves than were calculated, both are taken to fall as the square of the frequency. What the full solution of the Boltzmann equation adds to the relaxation times' result was taken from a mesh of 1,053 wavevectors, and the tunnelling between branches was added."], "known_error": "This method missed our pass mark against measurements at 300 K. For 11 impurities that give few free carriers, r²SCAN's added thermal resistivity is typically off by a factor of 1.6, either way, where the mark was 1.5. The worst three are off by 2.5 to 3, and the conductivity itself typically by 22%. Of 21 pairs of their samples that differ clearly, 15 are in the right order. A twelfth impurity gave no result. No oxide is in that check. It's much worse for dopants that give free carriers. For five in Si, 3C-SiC and GaN, the measured added resistivity is typically four times r²SCAN's, and can be far more, probably because the carriers' own scattering is left out. So these values aren't those of a crystal with that many free carriers. The change in the force constants is cut off beyond the nearest atoms, in every method alike. Against r²SCAN's own forces for a frozen sound wave, on ten dopants, that put the bonds' part of the scattering off by about 10% in the middle of the acoustic band, and by a typical factor of 1.5 (2.7 at worst) at the lowest frequencies tested, either way. Against published calculations of 12 defects, r²SCAN's added resistivity is within 40% for nine. For three shallow dopants it's about two to four times smaller than theirs, which we haven't explained."}, "results": {"r²SCAN": {"mean_conductivity_at_300_K_without_free_carriers_W_per_m_K": {"pure": 53.2, "1e17 per cm³": 53.2, "1e18 per cm³": 53.2, "1e19 per cm³": 53.0, "1e20 per cm³": 51.0, "1e21 per cm³": 40.1}, "defects_per_cm3_that_lower_it_by": {"a tenth": 2.8e+20, "half": "over 1e21"}, "with_1e20_defects_per_cm3": {"fall_at_300_K_percent": 4.1, "added_thermal_resistivity_at_300_K_m_K_per_kW": 0.81, "conductivity_at_300_K_with_part_of_the_scattering_W_per_m_K": {"the change of mass alone": 53.1, "the change of the bonds alone": 50.9}, "other_conductivities_W_per_m_K": {"across c, at 300 K": {"pure": 44.8, "with_defects": 43.0}, "along c, at 300 K": {"pure": 69.9, "with_defects": 67.0}, "at 200 K": {"pure": 94.8, "with_defects": 88.2}, "at 400 K": {"pure": 36.8, "with_defects": 35.8}, "at 600 K": {"pure": 22.9, "with_defects": 22.5}, "with boundaries that limit free paths to 20 nm, at 300 K": {"pure": 15.3, "with_defects": 14.8}, "with boundaries that limit free paths to 100 nm, at 300 K": {"pure": 28.5, "with_defects": 27.1}, "with boundaries that limit free paths to 1000 nm, at 300 K": {"pure": 43.2, "with_defects": 41.2}}, "below_which_half_of_the_heat_is_carried_by_relaxation_times_at_300_K": {"frequency_THz": {"pure": 4.1}, "free_path_nm": {"pure": 68}}, "mean_scattering_rates_of_phonons_at_300_K_per_ns": {"1.5 THz": {"by_the_defects": 0.027, "by_their_mass_alone": 0.00011, "by_their_bonds_alone": 0.028, "in_the_pure_crystal": 12}, "2 THz": {"by_the_defects": 0.086, "by_their_mass_alone": 0.00034, "by_their_bonds_alone": 0.089, "in_the_pure_crystal": 22}, "3 THz": {"by_the_defects": 0.61, "by_their_mass_alone": 0.0016, "by_their_bonds_alone": 0.64, "in_the_pure_crystal": 47}, "4 THz": {"by_the_defects": 3.6, "by_their_mass_alone": 0.0044, "by_their_bonds_alone": 3.8, "in_the_pure_crystal": 77}, "6 THz": {"by_the_defects": 24, "by_their_mass_alone": 0.034, "by_their_bonds_alone": 24, "in_the_pure_crystal": 200}, "8 THz": {"by_the_defects": 23, "by_their_mass_alone": 0.23, "by_their_bonds_alone": 24, "in_the_pure_crystal": 260}}}, "lowest_resonance": {"frequency_THz": 6.3}, "the_guest's_neighbours": [{"to": "3 Ge", "distance_Å": 1.83, "stretching_constant_eV_per_Å2": 17.1}], "O's_neighbours_in_the_pure_crystal": [{"to": "2 Ge", "distance_Å": 1.89, "stretching_constant_eV_per_Å2": 8.7}, {"to": "1 Ge", "distance_Å": 1.91, "stretching_constant_eV_per_Å2": 6.1}], "principal_stiffnesses_against_moving_that_atom_alone_eV_per_Å2": {"N": [7.0, 33.1, 47.6], "O in the pure crystal": [7.6, 22.4, 30.5]}}, "HSE06": {"mean_conductivity_at_300_K_without_free_carriers_W_per_m_K": {"pure": 51.7, "1e17 per cm³": 51.7, "1e18 per cm³": 51.6, "1e19 per cm³": 51.4, "1e20 per cm³": 49.5, "1e21 per cm³": 38.9}, "defects_per_cm3_that_lower_it_by": {"a tenth": 2.8e+20, "half": "over 1e21"}, "with_1e20_defects_per_cm3": {"fall_at_300_K_percent": 4.1, "added_thermal_resistivity_at_300_K_m_K_per_kW": 0.83, "conductivity_at_300_K_with_part_of_the_scattering_W_per_m_K": {"the change of mass alone": 51.6, "the change of the bonds alone": 49.4}, "other_conductivities_W_per_m_K": {"across c, at 300 K": {"pure": 43.1, "with_defects": 41.4}, "along c, at 300 K": {"pure": 68.7, "with_defects": 65.8}, "at 200 K": {"pure": 91.6, "with_defects": 85.2}, "at 400 K": {"pure": 35.8, "with_defects": 34.8}, "at 600 K": {"pure": 22.4, "with_defects": 22.0}, "with boundaries that limit free paths to 20 nm, at 300 K": {"pure": 15.3, "with_defects": 14.7}, "with boundaries that limit free paths to 100 nm, at 300 K": {"pure": 27.9, "with_defects": 26.6}, "with boundaries that limit free paths to 1000 nm, at 300 K": {"pure": 42.1, "with_defects": 40.1}}, "below_which_half_of_the_heat_is_carried_by_relaxation_times_at_300_K": {"frequency_THz": {"pure": 4.1}, "free_path_nm": {"pure": 66}}, "mean_scattering_rates_of_phonons_at_300_K_per_ns": {"1.5 THz": {"by_the_defects": 0.028, "by_their_mass_alone": 0.00011, "by_their_bonds_alone": 0.029, "in_the_pure_crystal": 13}, "2 THz": {"by_the_defects": 0.093, "by_their_mass_alone": 0.00034, "by_their_bonds_alone": 0.096, "in_the_pure_crystal": 22}, "3 THz": {"by_the_defects": 0.69, "by_their_mass_alone": 0.0016, "by_their_bonds_alone": 0.73, "in_the_pure_crystal": 49}, "4 THz": {"by_the_defects": 4.1, "by_their_mass_alone": 0.0043, "by_their_bonds_alone": 4.4, "in_the_pure_crystal": 82}, "6 THz": {"by_the_defects": 27, "by_their_mass_alone": 0.027, "by_their_bonds_alone": 27, "in_the_pure_crystal": 220}, "8 THz": {"by_the_defects": 24, "by_their_mass_alone": 0.21, "by_their_bonds_alone": 25, "in_the_pure_crystal": 270}}}, "lowest_resonance": "none up to 12 THz, below which over 90% of the pure crystal's heat is carried", "the_guest's_neighbours": [{"to": "3 Ge", "distance_Å": 1.82, "stretching_constant_eV_per_Å2": 17.1}], "O's_neighbours_in_the_pure_crystal": [{"to": "2 Ge", "distance_Å": 1.88, "stretching_constant_eV_per_Å2": 8.5}, {"to": "1 Ge", "distance_Å": 1.91, "stretching_constant_eV_per_Å2": 5.4}], "principal_stiffnesses_against_moving_that_atom_alone_eV_per_Å2": {"N": [7.5, 33.9, 48.3], "O in the pure crystal": [7.9, 22.5, 30.4]}}, "PBEsol": {"mean_conductivity_at_300_K_without_free_carriers_W_per_m_K": {"pure": 44.9, "1e17 per cm³": 44.9, "1e18 per cm³": 44.8, "1e19 per cm³": 44.7, "1e20 per cm³": 43.0, "1e21 per cm³": 33.9}, "defects_per_cm3_that_lower_it_by": {"a tenth": 2.8e+20, "half": "over 1e21"}, "with_1e20_defects_per_cm3": {"fall_at_300_K_percent": 4.1, "added_thermal_resistivity_at_300_K_m_K_per_kW": 0.96, "conductivity_at_300_K_with_part_of_the_scattering_W_per_m_K": {"the change of mass alone": 44.8, "the change of the bonds alone": 42.9}, "other_conductivities_W_per_m_K": {"across c, at 300 K": {"pure": 37.7, "with_defects": 36.2}, "along c, at 300 K": {"pure": 59.1, "with_defects": 56.6}, "at 200 K": {"pure": 78.8, "with_defects": 73.3}, "at 400 K": {"pure": 31.2, "with_defects": 30.3}, "at 600 K": {"pure": 19.5, "with_defects": 19.2}, "with boundaries that limit free paths to 20 nm, at 300 K": {"pure": 13.9, "with_defects": 13.4}, "with boundaries that limit free paths to 100 nm, at 300 K": {"pure": 25.1, "with_defects": 24.0}, "with boundaries that limit free paths to 1000 nm, at 300 K": {"pure": 37.1, "with_defects": 35.4}}, "below_which_half_of_the_heat_is_carried_by_relaxation_times_at_300_K": {"frequency_THz": {"pure": 4.0}, "free_path_nm": {"pure": 59}}, "mean_scattering_rates_of_phonons_at_300_K_per_ns": {"1.5 THz": {"by_the_defects": 0.035, "by_their_mass_alone": 0.00014, "by_their_bonds_alone": 0.036, "in_the_pure_crystal": 17}, "2 THz": {"by_the_defects": 0.11, "by_their_mass_alone": 0.00043, "by_their_bonds_alone": 0.11, "in_the_pure_crystal": 29}, "3 THz": {"by_the_defects": 0.79, "by_their_mass_alone": 0.0019, "by_their_bonds_alone": 0.84, "in_the_pure_crystal": 55}, "4 THz": {"by_the_defects": 4.7, "by_their_mass_alone": 0.0053, "by_their_bonds_alone": 5.0, "in_the_pure_crystal": 94}, "6 THz": {"by_the_defects": 25, "by_their_mass_alone": 0.083, "by_their_bonds_alone": 26, "in_the_pure_crystal": 220}, "8 THz": {"by_the_defects": 20, "by_their_mass_alone": 0.58, "by_their_bonds_alone": 25, "in_the_pure_crystal": 240}}}, "lowest_resonance": {"frequency_THz": 8.6}, "the_guest's_neighbours": [{"to": "3 Ge", "distance_Å": 1.84, "stretching_constant_eV_per_Å2": 15.7}, {"to": "1 O", "distance_Å": 2.48, "stretching_constant_eV_per_Å2": 6.6}], "O's_neighbours_in_the_pure_crystal": [{"to": "2 Ge", "distance_Å": 1.9, "stretching_constant_eV_per_Å2": 8.0}, {"to": "1 Ge", "distance_Å": 1.93, "stretching_constant_eV_per_Å2": 5.4}, {"to": "1 O", "distance_Å": 2.44, "stretching_constant_eV_per_Å2": 6.6}], "principal_stiffnesses_against_moving_that_atom_alone_eV_per_Å2": {"N": [5.6, 30.5, 43.5], "O in the pure crystal": [6.3, 20.3, 27.6]}}}, "agreement": "At 300 K, 1e20 of these defects per cm³ lower the mean conductivity by 4.1% in r²SCAN, 4.1% in HSE06 and 4.1% in PBEsol. So the methods agree closely on the added resistivity, whose largest value is 1.19 times the smallest. Beside that of the O that it replaces, the guest's mean stiffness is 45% higher in r²SCAN, 47% higher in HSE06 and 47% higher in PBEsol. In every method the change of the bonds alone scatters more than that of mass. The lowest resonance is at 6.3 THz in r²SCAN and 8.6 THz in PBEsol, but HSE06 has none in the range that was searched.", "structure": {"host": {"cell_in_Å": {"r²SCAN": {"a": 4.421, "c": 2.888}, "HSE06": {"a": 4.417, "c": 2.879}, "PBEsol": {"a": 4.449, "c": 2.909}}, "sites_in_r²SCAN": [["Ge", "2a", 0.0, 0.0, 0.0], ["O", "4f", 0.3057, 0.3057, 0.0]], "starting_structure": "a measured one from the Crystallography Open Database"}, "the_guest's_place_in_r²SCAN_as_fractions_of_the_cell": [0.305, 0.305, 0.0], "nearby_atoms_in_r²SCAN_in_Å_from_the_guest_with_x_along_a_and_y_in_the_plane_of_a_and_b": [["N", 0.0, 0.0, 0.0], ["Ge", -1.29, -1.29, 0.0], ["Ge", 0.83, 0.83, 1.41], ["Ge", 0.83, 0.83, -1.41], ["O", 1.75, 1.75, 0.0], ["O", -0.49, 2.25, 1.46], ["O", 2.25, -0.49, 1.46], ["O", -0.49, 2.25, -1.46], ["O", 2.25, -0.49, -1.46], ["O", -0.52, -2.25, 1.47], ["O", -2.25, -0.52, 1.47], ["O", -0.52, -2.25, -1.47], ["O", -2.25, -0.52, -1.47], ["O", -0.01, -0.01, 2.91], ["O", -0.01, -0.01, -2.91], ["O", 1.71, -2.7, 0.0], ["O", -2.7, 1.72, 0.0]]}, "notes": {"on all the methods": ["These values are for this defect alone, spread at random, with no clusters or precipitates. The higher concentrations may be far more than the crystal can dissolve.", "A charged defect comes with free carriers or with other defects that balance its charge, and their own scattering is left out, as is any heat that carriers conduct. For a shallow dopant, the free carriers can scatter more than the dopant does.", "The charge's pull on the ions is included only within the supercell. In 16 tests in r²SCAN, carrying it on to 11 Å by Coulomb's law typically raised the added resistivity by about 10% (from −4 to +21%), so it's probably a little low here, unless other charges screen that pull. The rates at the lowest frequencies typically rose by half, and at most nearly threefold, while some others fell. In 56 more tests it moved the lowest resonance by over 10% in about a tenth, and at most by a factor of two.", "Spin–orbit coupling is left out.", "In r²SCAN, the added resistivity at 1e20 per cm³ changes by 1.3% without the finest mesh of wavevectors, by relaxation times, and by 0.14% if the second neighbours' own force constants come from the strain alone.", "The pure crystal's own force constants and scattering rates were calculated once beforehand, in 280 core-hours, which the runs below leave out.", "VASP prints its BRMIX warning once in a charged cell's first, rough run, since that starts from neutral atoms' density. That one is harmless."]}, "run_times": ["r²SCAN relaxation in VASP (72 atoms): 173 s on 16 vCPUs (AMD EPYC).", "r²SCAN force constants in VASP (72 atoms): 1,849 s on 16 vCPUs (Intel Xeon).", "the change in the force constants, and the supercell's stability, 4 runs: 1 to 2 s each on 4 vCPUs (AMD EPYC, Intel Xeon).", "r²SCAN relaxation in VASP (192 atoms): 1,454 s on 32 vCPUs (AMD EPYC).", "r²SCAN force constants in VASP, 3 runs (192 atoms): 1,275 to 1,913 s each on 32 vCPUs (AMD EPYC, Intel Xeon).", "the change in the force constants, matched between the supercells, 3 runs: 2 s each on 4 vCPUs (Intel Xeon).", "the T-matrix, and the Boltzmann equation in phono3py, 3 runs: 174 to 269 s each on 16 vCPUs (AMD EPYC, Intel Xeon).", "the scattering's phase shifts, for any resonances, 3 runs: 57 to 69 s each on 16 vCPUs (Intel Xeon).", "HSE06 relaxation in VASP (72 atoms): 471 s on 16 vCPUs (AMD EPYC).", "HSE06 force constants in VASP (72 atoms): 3,909 s on 16 vCPUs (AMD EPYC).", "PBEsol relaxation in VASP (72 atoms): 107 s on 16 vCPUs (Intel Xeon).", "PBEsol force constants in VASP (72 atoms): 538 s on 16 vCPUs (AMD EPYC)."]}